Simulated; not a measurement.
{"formula": "AuSn4", "space_group": "I4_1/a", "property": "surface energy and work function", "of": {"face": "(0 0 1)", "termination": "half a plane of Au, with 2 Sn at 1.21 Å beneath it as cut"}, "method": {"name": "r²SCAN on a slab", "program": "dft", "known_error": "In our r²SCAN tests, work functions were 0.2 eV too low on average and up to 0.7 (37 faces of 16 crystals), and five elements' mean surface energies within 21% of measurement; compounds' are untested."}, "notes": ["The surface stress is rough: in our test on one face of a metal, it went from 0.8 to 1.9 N/m with the mesh and the thickness.", "The cut leaves half of one plane on each side, and a face that ends in a whole plane can have very different values.", "The cut breaks 20.1 Sn–Sn (3.34 to 3.55 Å) and 10.0 Au–Sn (2.90 to 2.95 Å) bonds per nm², for the two new faces together.", "The slab is bare and stoichiometric. A learned potential (PET-OMat) chose its cut and starting positions, from which r²SCAN relaxed it. A reconstruction may have been missed, and no other thickness was tried.", "The values leave out spin–orbit coupling.", "The remaining notes are on the crystal's structure and ground state.", "r²SCAN puts grey tin, the reference for Sn, about 0.1 eV per atom too far below white tin, the metal (against the real difference in Mehl et al., arXiv:2010.07168). So a metal's formation energy can be about 0.1 eV too high for each Sn atom, as our fit to measured intermetallics also finds, with a wide scatter. That changes its energy above the hull only where elemental Sn is a competing phase."], "caution": "Some of these results are doubtful; see the notes after them.", "values": {"surface_energy_J_per_m2": 0.28, "work_function_eV": 4.16, "tensile_surface_stress_averaged_over_directions_N_per_m": -0.1, "outer_atoms_move_out_from_slab_middle_A": {"Au": -1.44}}, "structure": {"origin_choice": 2, "cell": {"a": 6.309, "c": 13.118}, "sites": [["Au", "4a", 0, 0.25, 0.125], ["Sn", "16f", 0.186, 0.0258, 0.7171]], "relaxed_in": "r²SCAN", "starting_structure": "a calculated one from the Alexandria database", "slab": {"atoms": 40, "thickness_A": 13.1, "surface_cell": {"a": 8.92, "b": 8.92, "gamma": 90.0}}}, "ground_state": {"method": "r²SCAN", "program": "dft", "energy_above_hull_meV_per_atom": 135, "magnetic_order": "none"}, "notes_on_the_results": {"notes": ["Relaxing moves Au atoms by up to 1.4 Å, so the values are of a face that has rearranged, and may no longer end as it was cut.", "The atoms of so soft a crystal can stay where the learned potential left them, with forces under the limit, so the outer atoms' moves are unsure.", "Another cut of this face gives 0.32 J/m², as the mean of its two sides.", "The remaining notes are on the crystal's structure and ground state.", "Another structure of this formula, one from the Materials Project in space group Ccce, lies 48 meV per atom below the crystal."]}, "run_times": {"this_property": ["The learned potential PET-OMat, first guess at the structure, which DFT may not use (10 atoms): 7 s on 4 vCPUs (Intel Xeon).", "The learned potential PET-OMat, screening and relaxations of candidate slabs, 4 runs (at most 112 atoms): from 42 s (1 face) to 6.8 min (13 faces) on 16 vCPUs (AMD EPYC), summing to 9.6 min.", "r²SCAN relaxation in a fixed cell, 7 runs (cell with vacuum): from 64 s (20 atoms, 36 k-points, 9 steps) to 7.4 min (60 atoms, 20 k-points, 8 steps) on 16 vCPUs (AMD EPYC), summing to 18 min.", "r²SCAN single point, 12 runs: from 28 s (10 atoms, 756 k-points) to 2.4 min (60 atoms, 35 k-points, cell with vacuum) on 16 vCPUs (AMD EPYC), summing to 13 min.", "Together these used 11 vCPU-hours.", "These runs were for 7 cuts of its faces together."]}}